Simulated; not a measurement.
{"formula": "MgIn2Se4", "space_group": "R-3m", "property": "refractive index and optical absorption", "method": {"name": "r²SCAN+rVV10 by independent particles, moved to HSE06's gap, without excitons, local fields, phonons or spin–orbit coupling", "program": "dft", "known_error": "In our tests on 54 crystals with direct gaps over 1.2 eV, it missed the refractive index measured below the gap by 3% on average, while Abbe numbers were about a quarter too high, and absorption near the edge was often only half the measured."}, "notes": ["Local fields would lower the index and the absorption most for light polarised perpendicular to its layers. In our tests on four layered semiconductors, that index less the one within the layers was 0.2 to 0.6 too high, so a large birefringence may be half the real one, and a small one many times too small or of the wrong sign.", "The onsets share the error of HSE06's gap. In our tests on 150 semiconductors to which it gave 1 to 4 eV, HSE06 missed the measured gap by 0.3 eV on average, and was up to about 1 eV too narrow in ionic ones."], "caution": "Some of these results are doubtful; see the notes after them.", "structure": {"cell": {"a": 4.067, "c": 39.796}, "sites": [["Mg", "3a", 0, 0, 0], ["In", "6c", 0, 0, 0.2366], ["Se", "6c", 0, 0, 0.1273], ["Se", "6c", 0, 0, 0.2994]], "relaxed_in": "r²SCAN+rVV10", "starting_structure": "a calculated one from the Materials Project"}, "values": {"refractive_index_at_long_wavelengths": 2.54, "electronic_permittivity": 6.47, "refractive_index_at_589_nm": 2.78, "refractive_index_at_589_nm_by_polarisation": {"across c": 2.64, "along c": 3.04}, "birefringence_at_long_wavelengths": 0.218, "birefringence_at_589_nm": 0.401, "abbe_number": null, "onset_of_direct_absorption_at_1_per_μm_eV": 1.92, "onset_above_band_gap_eV": 0.63, "onset_of_direct_absorption_at_10_per_μm_eV": 2.86, "direct_absorption_at_589_nm_per_μm": 2.0, "efficiency_of_an_ideal_solar_cell_0.5_μm_thick_by_direct_absorption_percent": 23.0}, "ground_state": {"method": "r²SCAN+rVV10", "program": "dft", "energy_above_hull_meV_per_atom": 0, "magnetic_order": "none"}, "notes_on_the_results": {"notes": ["Every transition is moved up by 0.44 eV, which makes the least direct gap 1.30 eV, as in HSE06. That is also its band gap, to within 0.02 eV.", "The transition across r²SCAN+rVV10's least direct gap, at Γ, is allowed: its Kane energy 2|p|²/m is 1.23 eV, as a mean over polarisations (1.8 across c and 0.00 along c). That is summed over the 2 transitions within about 0.03 eV of the lowest.", "Direct absorption that is under 1 per μm, but can still matter in a thick piece, begins at the least direct gap of 1.30 eV.", "Some polarisation reaches 1 per μm at 1.41 eV, and at 1.96 eV all of them do, a spread of 0.56 eV. By axis, it is first reached at 1.41 eV across c and 1.96 eV along c. In between, the strongest absorption falls back to 1.2 per μm, at 1.96 eV.", "Up to 8 eV, the mean ε₂, smoothed, has peaks of 12 at 5.2 eV and 10 at 6.8 eV.", "Light of 589 nm lies above the direct gap, so the index there is the real part of a complex one, which we haven't tested and which can change fast with the wavelength. The mean index rises by 0.2152 from 656 to 486 nm, for an Abbe number of 8.3, which doesn't count, since the crystal absorbs at or near those wavelengths.", "Sunlight (AM1.5G) offers 36.2 mA/cm² above the band gap of 1.29 eV, of which a film 500 nm thick on a mirror, with no reflection at its front, absorbs 25.5. With only the radiative loss of a perfect absorber with that gap, a film's efficiency would be 23.0%.", "Spin–orbit coupling, which is left out, narrows the least direct gap by 0.14 eV, and may move the onsets by as much.", "The remaining notes are on the crystal's structure and ground state.", "At its size, the gap in r²SCAN+rVV10 is typically 20 to 40% too narrow, by our tests, and can be under half the real one."]}, "run_times": {"this_property": ["HSE06 single point with band energies (7 atoms, 100 k-points, bands at 3 k-points): 44 s on 16 vCPUs (Intel Xeon).", "r²SCAN+rVV10 single point with independent-particle optics, 2 runs (7 atoms, 196 k-points): 21 s (1 k-point for the optics, 12 empty bands) and 3.0 min (35 empty bands) on 4 vCPUs (AMD EPYC).", "Together these used 25 vCPU-minutes."]}}